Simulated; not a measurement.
{"formula": "Ca4PNSe", "space_group": "Cmcm", "property": "relaxed structure and formation energy", "method": {"name": "r²SCAN", "program": "dft", "known_error": "On compounds other than oxides and halides in our tests, it missed measured formation enthalpies by 0.06 eV per atom and volumes by 1.6% on average. Its competing phases and elements may have used any of our builds. Put on one zero, their energies agreed within 0.13 meV per atom in nine of ten, but about one magnetic run in fifty ended in another state."}, "notes": ["A learned potential took the relaxation's first steps, and DFT finished it. No distortion of lower symmetry was looked for, except any that an order of spins or orbitals brings, so the crystal may be unstable against one.", "The hull is built from a list of measured and predicted phases of these elements, in the same method. Most of those were relaxed by a learned potential and then loosely by DFT, which in a few left the potential's cell as it was.", "A label such as Ca1 counts that element's sites, in the structure's order.", "Our list of phases has no other structure of this formula, so none was compared.", "The gap in r²SCAN is typically 20 to 30% too narrow, by our tests."], "values": {"formation_energy_eV_per_atom": -1.52, "energy_above_hull_meV_per_atom": 35, "cohesive_energy_eV_per_atom": 4.24, "band_gap_eV": 1.15, "gap_is_direct": false, "least_direct_gap_eV": 1.4, "density_g_per_cm3": 2.96, "volume_Å3_per_atom": 22.75, "magnetic_order": "none", "dimensions_of_bonding": 3, "is_polar": false, "nearest_neighbours_Å": {"Ca–N": 2.31, "Ca–P": 2.89, "Ca–Se": 2.95}, "neighbours": {"Ca1": "1 N at 2.54 Å, 3 P (1 at 2.89 and 2 at 3.30 Å) and 2 Se at 3.29 Å [CaNP₃Se₂ octahedron, uneven bonds, angles 82 to 98°]", "Ca2": "1 N at 2.37 Å, 3 Se (1 at 2.95 and 2 at 3.28 Å) and 2 P at 3.28 Å [CaNSe₃P₂ octahedron, uneven bonds, angles 84 to 96°]", "Ca3": "2 N at 2.31 Å (180° apart), 2 P at 3.09 Å and 2 Se at 3.13 Å [CaN₂P₂Se₂ octahedron, angles 84 to 96°]", "P": "9 Ca at 2.89 to 3.30 Å", "N": "6 Ca (4 at 2.31, 1 at 2.37 and 1 at 2.54 Å)", "Se": "9 Ca at 2.95 to 3.29 Å"}, "shortest_distances_of_other_pairs_Å": {"Ca–Ca": 3.27}, "lowest_mixture_of_other_formulas": [{"formula": "Ca3PN", "space_group": "Pnma", "share_of_atoms": 0.714, "formation_energy_eV_per_atom": -1.247, "structure_is_by_analogy": true}, {"formula": "CaSe", "space_group": "Fm-3m", "share_of_atoms": 0.286, "formation_energy_eV_per_atom": -2.324, "structure_is_from": "the Materials Project"}], "energy_above_that_mixture_meV_per_atom": 35}, "structure": {"cell": {"a": 6.533, "b": 14.912, "c": 6.539}, "sites": [["Ca", "4c", 0, 0.0811, 0.25], ["Ca", "4c", 0, 0.4107, 0.25], ["Ca", "8d", 0.25, 0.25, 0], ["P", "4c", 0, 0.8876, 0.25], ["N", "4c", 0, 0.2516, 0.25], ["Se", "4c", 0, 0.6082, 0.25]], "relaxed_in": "r²SCAN", "before_relaxation": {"source": "a calculated one from the Alexandria database", "space_group": "Cmcm", "cell": {"a": 6.573, "b": 14.966, "c": 6.579}, "sites": [["Ca", "4c", 0, 0.0804, 0.25], ["Ca", "4c", 0, 0.4108, 0.25], ["Ca", "8d", 0.25, 0.25, 0], ["P", "4c", 0, 0.8874, 0.25], ["N", "4c", 0, 0.2517, 0.25], ["Se", "4c", 0, 0.608, 0.25]]}}, "notes_on_the_results": {"notes": ["Through its 3 P, 1 N and 2 Se, Ca1 shares faces with 4 Ca, edges with 8 Ca, and corners with 17 Ca (Ca–N/P/Se–Ca 127 to 180°). Through its 2 P, 1 N and 3 Se, Ca2 shares faces with 4 Ca, edges with 8 Ca, and corners with 17 Ca (Ca–N/Se/P–Ca 125 to 180°). Through its 2 P, 2 N and 2 Se, Ca3 shares faces with 8 Ca, edges with 2 Ca, and corners with 14 Ca (Ca–N/P/Se–Ca 125 to 179°).", "The formation energy is relative to fcc Ca, black P (measured enthalpies usually start from red P or else from white P, which lies higher), N₂ molecules and trigonal Se.", "No moments survive from a start with parallel spins.", "The band gap is indirect, from Γ to the zone-boundary point k = (0, 1, 0). The least direct gap lies at the zone-boundary point k = (0, 1, 0). Here k is in the reciprocal axes of the conventional cell."]}, "run_times": {"relaxation_and_ground_state": ["The learned potential PET-MAD, first guess at the structure, which DFT may not use (14 atoms): 14 s on 4 vCPUs (AMD EPYC).", "r²SCAN single point, 2 runs (14 atoms): 18 s (36 k-points, spin-polarised) and 19 s (144 k-points) on 4 vCPUs (AMD EPYC).", "r²SCAN relaxation (14 atoms, 36 k-points, 5 steps): 19 s on 4 vCPUs (AMD EPYC).", "r²SCAN single point with band energies (14 atoms, 36 k-points, bands at 63 k-points): 11 s on 16 vCPUs (AMD EPYC).", "r²SCAN single point with band energies (14 atoms, 36 k-points, bands at 8 k-points): 13 s on 4 vCPUs (AMD EPYC).", "Together these used 8.5 vCPU-minutes."]}}